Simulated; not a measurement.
{"formula": "Mn3Ni20P6", "space_group": "Fm-3m", "property": "Bader charges", "method": {"name": "r²SCAN, with Bader's analysis of the density", "program": "our DFT code", "known_error": "In our tests on over 100 crystals, our DFT code's and VASP's mean charges of an element differed by 0.01 e in the median, and by about 0.3 e at most, in perchlorates, where our DFT code's match a calculation with all the electrons."}, "notes": ["Sites are numbered by element in the order of the structure's list, and are given only where an element's atoms differ by 0.05 e or more.", "A Bader charge is not an oxidation state: in a salt it's usually smaller, and in an alloy it also counts how the atoms share the space.", "Our own script averages the atoms' charges, and gives any maximum of the density on a bond between two like atoms of a non-metal or metalloid to those atoms.", "Electrons between the atoms, as in an electride, count as an atom's unless the density has a maximum there.", "The remaining notes are on the crystal's structure and ground state.", "r²SCAN can give a metal moments that are too large, or that the real one lacks, and can choose the wrong order."], "values": {"mean_charges_e": {"Mn": 0.89, "Ni": -0.01, "P": -0.42}, "charges_of_unlike_sites_e": {"Mn1": 0.97, "Mn2": 0.85, "Ni1": 0.05, "Ni2": -0.05}, "mean_basin_volumes_Å3": {"Mn": 11.5, "Ni": 11.2, "P": 11.8}}, "structure": {"cell": {"a": 10.956}, "sites": [["Mn", "4a", 0, 0, 0], ["Mn", "8c", 0.25, 0.25, 0.25], ["Ni", "32f", 0.3828, 0.3828, 0.3828], ["Ni", "48h", 0, 0.1745, 0.1745], ["P", "24e", 0.2644, 0, 0]], "relaxed_in": "r²SCAN", "starting_structure": "a calculated one from the Materials Project"}, "ground_state": {"method": "r²SCAN", "program": "our DFT code", "energy_above_hull_meV_per_atom": 0, "magnetic_order": "ferromagnetic"}, "run_times": {"this_property": ["Our DFT code, r²SCAN single point with Bader charges (29 atoms, 7×7×7 k-mesh, spin-polarised): 69 s on 16 vCPUs (AMD EPYC)."]}}